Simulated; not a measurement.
{"formula": "La3BeTiS7", "space_group": "P6_3", "property": "pair of antisites", "of": {"defect": "two of Be, La and Ti on each other's sites", "charge": 0}, "method": {"name": "r²SCAN supercell, relaxed in a fixed cell", "program": "dft", "known_error": "It wasn't checked against measurement; in our tests larger cells changed it by up to 0.52 eV, and may change it by more where the two atoms aren't neighbours or leave their sites."}, "notes": ["Only the neutral defect was calculated, though in a crystal with a gap a charged one may cost less.", "The remaining notes are on the crystal's structure and ground state.", "r²SCAN can choose the wrong magnetic order, or give one to a crystal that really has none."], "caution": "Some of these results are doubtful; see the notes after them.", "structure": {"cell": {"a": 10.312, "c": 5.852}, "sites": [["La", "6c", 0.1368, 0.3916, 0], ["Be", "2b", "1/3", "2/3", 0.4119], ["Ti", "2a", 0, 0, 0.2741], ["S", "2b", "1/3", "2/3", 0.7673], ["S", "6c", 0.0771, 0.2232, 0.527], ["S", "6c", 0.115, 0.597, 0.2834]], "relaxed_in": "r²SCAN", "starting_structure": "a calculated one from the Materials Project"}, "values": {"energy_to_exchange_two_nearby_atoms_eV": null}, "ground_state": {"method": "r²SCAN", "program": "dft", "energy_above_hull_meV_per_atom": 33, "magnetic_order": "antiferromagnetic", "kind_of_order_is_decided_in_this_method": false}, "notes_on_the_results": {"notes": ["Those differ slightly, which adds to the error of any difference between the runs, and can by itself fail a check.", "Its energy isn't settled. It changes the moments of atoms over 5.4 Å away by up to 0.5 μB, so the supercell has left the crystal's magnetic state. In a supercell of 96 atoms that repeats every 11.7 Å, the calculation gave 0.91 eV for the exchange of Be–Ti (6.31 Å). The cell's net moment changed by 1.23 μB. A lone swap's energy in this crystal may be very different, so nothing here counts as a value. A learned potential (PET-OMat) gave DFT its first guess.", "The remaining notes are on the crystal's structure and ground state.", "The magnetic order is undecided, since the states that were compared may fill their orbitals differently.", "In its magnetic order, a distortion shifts atoms by up to 0.01 Å, which is averaged out in the structure that is given.", "Calculated moments can open a gap as narrow as this crystal's in one that is really a metal, as r²SCAN's do in TaSe₂, though a real gap may also be wider."]}, "run_times": {"this_property": ["The learned potential PET-OMat, relaxations of a supercell with an antisite pair (96 atoms, 12 defect positions): 60 s on 16 vCPUs (AMD EPYC).", "r²SCAN relaxation in a fixed cell, with its SCF unconverged, 4 runs (96 atoms, 9 k-points, spin-polarised): from 32 min to 2.1 h (5 steps) on 16 vCPUs (AMD EPYC), summing to 4.3 h.", "r²SCAN relaxation in a fixed cell, 3 runs (96 atoms, 9 k-points, spin-polarised): from 2.5 h to 2.6 h (both of those: 8 steps) on 32 vCPUs (AMD EPYC), summing to 7.7 h.", "r²SCAN relaxation in a fixed cell, 3 runs (96 atoms, 9 k-points, spin-polarised): from 95 min (9 steps) to 2.0 h (8 steps) on 16 vCPUs (AMD EPYC), summing to 5.4 h.", "r²SCAN single point, 21 runs (spin-polarised): from 42 s (48 atoms, 18 k-points) to 9.9 min (96 atoms, 24 k-points) on 16 vCPUs (AMD EPYC), summing to 92 min.", "r²SCAN relaxation in a fixed cell (96 atoms, 9 k-points, spin-polarised, 5 steps): 4.8 min on 16 vCPUs (AMD EPYC).", "r²SCAN relaxation in a fixed cell, unfinished (96 atoms, 9 k-points, spin-polarised): 5.0 h on 32 vCPUs (AMD EPYC).", "Together these used 587 vCPU-hours.", "Its runs, timed or not, include those on the perfect crystal."]}}